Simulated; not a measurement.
{"formula": "RbKCdF4", "space_group": "I4mm", "property": "relaxed structure and formation energy", "method": {"name": "r²SCAN", "program": "dft", "known_error": "On oxides and halides in our tests, it missed measured formation enthalpies by 0.07 eV per atom and volumes by 1% on average. Its competing phases and elements may have used any of our builds. Put on one zero, their energies agreed within 0.13 meV per atom in nine of ten, but about one magnetic run in fifty ended in another state."}, "notes": ["A learned potential took the relaxation's first steps, and DFT finished it. No distortion of lower symmetry was looked for, except any that an order of spins or orbitals brings, so the crystal may be unstable against one.", "The hull is built from a list of measured and predicted phases of these elements, in the same method. Most of those were relaxed by a learned potential and then loosely by DFT, which in a few left the potential's cell as it was.", "A label such as F1 counts that element's sites, in the structure's order.", "The formation energy is relative to bcc Rb, bcc K, hcp Cd and F₂ molecules.", "Our list of phases has no other structure of this formula, so none was compared.", "The gap of a halide in r²SCAN is typically 25 to 35% too narrow, by our tests."], "structure": {"cell": {"a": 4.391, "c": 13.595}, "sites": [["Rb", "2a", 0, 0, 0], ["K", "2a", 0, 0, 0.2884], ["Cd", "2a", 0, 0, 0.6442], ["F", "2a", 0, 0, 0.4811], ["F", "2a", 0, 0, 0.8057], ["F", "4b", 0, 0.5, 0.1489]], "relaxed_in": "r²SCAN", "before_relaxation": {"source": "a calculated one from the Alexandria database", "space_group": "I4mm", "cell": {"a": 4.482, "c": 13.789}, "sites": [["Rb", "2a", 0, 0, 0], ["K", "2a", 0, 0, 0.2901], ["Cd", "2a", 0, 0, 0.6453], ["F", "2a", 0, 0, 0.4818], ["F", "2a", 0, 0, 0.807], ["F", "4b", 0, 0.5, 0.1493]]}}, "values": {"formation_energy_eV_per_atom": -2.754, "energy_above_hull_meV_per_atom": 20, "cohesive_energy_eV_per_atom": 3.64, "band_gap_eV": 4.6, "gap_is_direct": false, "least_direct_gap_eV": 5.64, "density_g_per_cm3": 3.97, "volume_Å3_per_atom": 18.72, "magnetic_order": "none", "dimensions_of_bonding": 3, "is_polar": true, "nearest_neighbours_Å": {"Cd–F": 2.2, "K–F": 2.62, "Rb–F": 2.64}, "neighbours": {"Rb": "9 F (1 at 2.64, 4 at 2.99 and 4 at 3.12 Å)", "K": "9 F (1 at 2.62, 4 at 2.90 and 4 at 3.11 Å)", "Cd": "6 F (5 at 2.20 and 1 at 2.22 Å) [CdF₆ octahedron]", "F1": "1 Cd at 2.22 Å, 1 K at 2.62 Å and 4 Rb at 3.12 Å", "F2": "1 Cd at 2.20 Å, 1 Rb at 2.64 Å and 4 K at 3.11 Å", "F3": "2 Cd at 2.20 Å (177° apart), 2 K at 2.90 Å and 2 Rb at 2.99 Å"}, "shortest_distances_of_other_pairs_Å": {"K–Cd": 3.67, "Rb–Cd": 3.67, "Rb–K": 3.92}, "lowest_mixture_of_other_formulas": [{"formula": "RbCdF3", "space_group": "Pm-3m", "share_of_atoms": 0.714, "formation_energy_eV_per_atom": -2.712, "structure_is_from": "the Materials Project"}, {"formula": "KF", "space_group": "Fm-3m", "share_of_atoms": 0.286, "formation_energy_eV_per_atom": -2.929, "structure_is_from": "the Materials Project"}], "energy_above_that_mixture_meV_per_atom": 20}, "notes_on_the_results": {"notes": ["Through its 6 F, Cd shares corners with 4 Cd (Cd–F–Cd 177°). That count leaves out Rb and K.", "No moments survive from a start with parallel spins.", "The band gap is indirect, from the zone-boundary point k = (0.5, 0.5, 0) to Γ. The least direct gap lies at Γ. Here k is in the reciprocal axes of the conventional cell."]}, "run_times": {"relaxation_and_ground_state": ["The learned potential PET-MAD, first guess at the structure, which DFT may not use (7 atoms): 12 s on 4 vCPUs (Intel Xeon).", "r²SCAN single point, 2 runs (7 atoms): 10 s (64 k-points, spin-polarised) and 10 s (288 k-points) on 4 vCPUs (Intel Xeon).", "r²SCAN relaxation (7 atoms, 64 k-points, 4 steps): 5 s on 4 vCPUs (AMD EPYC).", "r²SCAN single point with band energies, 2 runs (7 atoms, 64 k-points): 5 s (bands at 7 k-points) and 11 s (bands at 54 k-points) on 4 vCPUs (Intel Xeon).", "Together these used 3.5 vCPU-minutes."]}}